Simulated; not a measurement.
{"formula": "BiMgNi2O6", "space_group": "R3", "property": "magnetic moments under pressure", "method": {"name": "r²SCAN+U (U = 2.4 eV on Ni), from cells of slightly less and more volume with the shape and atoms relaxed, at 0 K", "program": "dft", "known_error": "In our tests of r²SCAN on three strongly magnetic metals, the net moment's fall with pressure was within 12% of the measured one in two of them, but three times too small in YFe₂, and in 29 crystals whose d ln m/d ln V was 1 or more, another meta-GGA found no magnetic order in half, and typically differed by a factor of two in the rest."}, "notes": ["The values leave out spin–orbit coupling.", "The remaining notes are on the crystal's structure and ground state.", "r²SCAN+U can choose the wrong magnetic order, or give one to a crystal that really has none."], "caution": "The crystal's structure or ground state is in some doubt; see the notes after the results.", "structure": {"cell": {"a": 5.181, "c": 13.877}, "sites": [["Bi", "3a", 0, 0, 0], ["Mg", "3a", 0, 0, 0.4981], ["Ni", "3a", 0, 0, 0.2035], ["Ni", "3a", 0, 0, 0.7044], ["O", "9b", 0.0428, 0.6879, 0.7743], ["O", "9b", 0.0483, 0.3585, 0.2738]], "relaxed_in": "r²SCAN+U (U = 2.4 eV on Ni)", "starting_structure": "a calculated one from the Alexandria database"}, "values": {"log_moment_slope_with_log_volume": 0.54, "hydrostatic_bulk_modulus_GPa": 161}, "ground_state": {"method": "r²SCAN+U", "program": "dft", "energy_above_hull_meV_per_atom": 31, "magnetic_order": "ferromagnetic"}, "notes_on_the_results": {"notes": ["With 2% less and more volume (steps of 0.02 in ln V), and the shape and atoms relaxed, in the same magnetic order, the pressure changes by +3.36 and −3.07 GPa, which is a bulk modulus of 161 GPa. Each 1% of volume changes a by 0.28% and c by 0.43%.", "The integral of the spin density's size, which is 0.33 μB per atom, changes by −1.05% when squeezed and by +1.10% when stretched, so d ln m/d ln V is 0.54. The net moment doesn't change.", "The remaining notes are on the crystal's structure and ground state.", "The gap depends on the magnetic order: on the k-points of the final runs in r²SCAN+U, an order with opposed spins at +6.6 meV per Ni has a gap of about 0.4 eV, where the given order has none.", "The Ni ions lie on a symmetry axis and, by a rough count from the net moment, may have their d level partly filled, and no run started from a Jahn–Teller distortion that alternates from ion to ion. So r²SCAN+U could have missed a gap that needs such a distortion, or an order of the orbitals or charges.", "The crystal comes out as a metal with its U, which suits insulators: a U favours moments, and an order of charges or orbitals that would open a gap can be missed."]}, "run_times": {"this_property": ["r²SCAN+U relaxation in a fixed cell, 5 runs (10 atoms, 10×10×10 k-mesh, spin-polarised): from 30 s (1 step) to 65 s (4 steps) on 16 vCPUs (AMD EPYC), summing to 3.8 min."]}}